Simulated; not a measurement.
{"formula": "AlSb", "space_group": "F-43m", "property": "point defect", "of": {"defect": "interstitial Al"}, "method": {"name": "HSE06 supercell at one k-point, with the atoms relaxed from where r²SCAN+rVV10 left them after a search in PBEsol, and corrected for its size, with r²SCAN+rVV10's changes of energy in a larger supercell of 128 atoms", "program": "VASP 6.6.1, with our DFT code for the band gap and the permittivities, and pydefect 0.10.1 for the correction", "known_error": "This sort of defect wasn't checked systematically, but donors' levels deeper than 0.1 eV were 0.3 eV from measured ones on average, and anion vacancies' 0.5 eV; those tests had no larger supercell and no relaxation in the hybrid."}, "notes": ["Charges from +3 to −1 were calculated, in a supercell of 54 atoms whose images lie 13.1 Å apart. There, at one mean-value k-point, away from Γ, VASP relaxed twelve defect structures with PBEsol, and then, with r²SCAN+rVV10, the best at each charge that the defect held. A relaxation stops, often at its first step in the second functional, once it is predicted to gain under 4 meV more in the first or 8 meV in the second, and that gain is counted. One that runs out of steps may have up to 50 meV left. The size correction (after Kumagai and Oba) uses a static permittivity of 11.4.", "Only the nearest neighbours are listed, so longer bonds may be left out.", "A shallow level's depth isn't the hybrid's own, since the model takes its mass and permittivity from the study in r²SCAN.", "The remaining notes are on the crystal's structure and ground state.", "The gap in r²SCAN+rVV10 is typically 20 to 30% too narrow, by our tests.", "With spin–orbit coupling a gap in r²SCAN+rVV10 is usually too narrow, so it needn't be nearer the real one than the gap without."], "structure": {"cell": {"a": 6.158}, "sites": [["Al", "4a", 0, 0, 0], ["Sb", "4c", 0.25, 0.25, 0.25]], "relaxed_in": "r²SCAN+rVV10", "starting_structure": "a measured one from the Crystallography Open Database"}, "values": {"host_band_gap_eV": 1.76, "stable_charges": [1, 0], "transition_levels": [{"charges": "+1/0", "above_valence_band_eV": 1.73, "below_conduction_band_eV": 0.04, "kind": "shallow donor"}]}, "ground_state": {"method": "r²SCAN+rVV10", "program": "our DFT code", "energy_above_hull_meV_per_atom": 0, "magnetic_order": "none"}, "notes_on_the_results": {"notes": ["VASP then relaxed the perfect cell and five of the defect's structures in HSE06, on the same lattice but without dispersion forces. The perfect cell's atoms hardly moved. The valence-band top is the perfect cell's highest level, moved by r²SCAN's step from its k-point to the true top, and the gap of 1.8 eV is HSE06's by our DFT code. These values leave out spin–orbit coupling, which narrows the ground state's gap by 0.21 eV.", "With r²SCAN+rVV10, VASP also relaxed the states that are stable or nearly so in a larger supercell, of 128 atoms whose images lie 17.4 Å apart, and corrected them likewise. That changed their energies by −0.05 eV at +2, −0.01 eV at +1, +0.07 eV at 0 and +0.02 eV at −1. HSE06 wasn't run in that cell, and its energies at those charges are given the same changes.", "As the Fermi level rises through the gap, the defect's charge goes from +1 to 0. (+1/0) is shallow: no deeper state of its electron was found, and a hydrogen-like model with a calculated band mass of 0.33 free-electron masses binds it by roughly 0.035 eV. No negative state was found to be stable in the gap (though the crossing (+1/−1) lies only 0.13 eV inside the conduction band).", "Counting from the valence-band top, the study from r²SCAN+rVV10's energies, in the same gap, has (+1/0) at 1.60 eV.", "At a charge of +1, it has 4 Al at 2.77 Å and 6 Sb at 3.06 to 3.13 Å.", "The defect's own relaxation in HSE06 gained 0.02 eV at +3, 0.01 eV at +2, 0.00 eV at +1, 0.00 eV at 0 and 0.02 eV at −1."]}, "run_times": {"this_property": ["Our DFT code, r²SCAN single point, 2 runs (2 atoms): 2 s (6×6×6 k-mesh) and 2 s (9×9×9 k-mesh) on 4 vCPUs (AMD EPYC).", "Our DFT code, r²SCAN single point with band energies, 3 runs (2 atoms): from 2 s (6×6×6 k-mesh, bands at 46 k-points) to 3 s (6×6×6 k-mesh, bands at 19 k-points) on 4 vCPUs (AMD EPYC), summing to 7 s.", "Our DFT code, HSE06 single point with band energies (2 atoms, 6×6×6 k-mesh, bands at 3 k-points): 6 s on 16 vCPUs (AMD EPYC).", "Our DFT code, r²SCAN DFPT Γ-point phonons, permittivity and Born charges with their ground state (2 atoms, 6×6×6 k-mesh, 11×11×11 k-mesh for the density and further k-points of its own for the field's response): 11 s on 4 vCPUs (AMD EPYC).", "pydefect, finite-size charge corrections, 22 runs: 2 to 4 s each on 4 vCPUs, summing to 54 s.", "Its runs, timed or not, include those on the perfect crystal, and the semilocal search for the defect's structures."]}}